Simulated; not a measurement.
{"formula": "SrSiF6", "space_group": "R-3m", "property": "infrared spectrum", "method": {"name": "r²SCAN, from the harmonic vibrations at Γ and the Born charges", "program": "dft", "known_error": "In our tests of r²SCAN on 200 measured infrared and Raman lines of 41 crystals, half of the frequencies were within 1.6% and nine in ten within 7%, soft ones worst, but no intensity was compared with a measurement."}, "notes": ["By symmetry, the optical modes are 2A1g + 3Eg, seen in Raman spectra alone; 3A2u + 4Eu, seen in infrared spectra alone; and A1u + A2g, seen in neither.", "Only a few kinds of bond are examined in naming a mode's motion, so it may also stretch others.", "The lines are at their harmonic, transverse frequencies, and a negative one is imaginary. Stability away from Γ wasn't calculated. Intensities are areas, averaged over directions and for a mole of the formula as it's written. A relative one has the largest as 100, and is null where symmetry forbids the line. Brackets give the direction of the field that is absorbed. Only the main shares of the kinetic energy are given.", "The remaining notes are on the crystal's structure and ground state.", "The gap of a halide in r²SCAN is typically 25 to 35% too narrow, by our tests."], "caution": "Some of these results are doubtful; see the notes after them.", "values": {"infrared_active_lines": 7, "strongest_line_cm-1": 708, "its_intensity_km_per_mol": 1228, "total_intensity_km_per_mol": 2546, "highest_polar_longitudinal_frequency_cm-1": 840, "lines": [{"frequency_cm-1": -15, "symmetry": "A2g", "relative_intensity": null, "raman_active": false, "kinetic_energy": "F 100%", "motion": "turns SiF₆ groups"}, {"frequency_cm-1": 108, "symmetry": "Eu (⊥ c)", "relative_intensity": 21, "raman_active": false, "kinetic_energy": "Sr 62%, F 32%"}, {"frequency_cm-1": 148, "symmetry": "Eg", "relative_intensity": null, "raman_active": true, "kinetic_energy": "F 100%", "motion": "turns SiF₆ groups"}, {"frequency_cm-1": 154, "symmetry": "A2u (∥ c)", "relative_intensity": 16, "raman_active": false, "kinetic_energy": "Sr 61%, F 36%"}, {"frequency_cm-1": 293, "symmetry": "Eu (⊥ c)", "relative_intensity": 0, "raman_active": false, "kinetic_energy": "F 100%", "motion": "bends SiF₆ groups"}, {"frequency_cm-1": 307, "symmetry": "A1u", "relative_intensity": null, "raman_active": false, "kinetic_energy": "F 100%", "motion": "bends SiF₆ groups"}, {"frequency_cm-1": 406, "symmetry": "A1g", "relative_intensity": null, "raman_active": true, "kinetic_energy": "F 100%", "motion": "bends SiF₆ groups"}, {"frequency_cm-1": 412, "symmetry": "Eg", "relative_intensity": null, "raman_active": true, "kinetic_energy": "F 100%", "motion": "bends SiF₆ groups"}, {"frequency_cm-1": 454, "symmetry": "Eu (⊥ c)", "relative_intensity": 12, "raman_active": false, "kinetic_energy": "F 76%, Si 24%", "motion": "bends SiF₆ groups"}, {"frequency_cm-1": 501, "symmetry": "Eg", "relative_intensity": null, "raman_active": true, "kinetic_energy": "F 100%", "motion": "stretches Si–F antisymmetrically"}, {"frequency_cm-1": 502, "symmetry": "A2u (∥ c)", "relative_intensity": 7, "raman_active": false, "kinetic_energy": "F 78%, Si 22%", "motion": "bends SiF₆ groups"}, {"frequency_cm-1": 679, "symmetry": "A1g", "relative_intensity": null, "raman_active": true, "kinetic_energy": "F 100%", "motion": "stretches Si–F symmetrically"}, {"frequency_cm-1": 708, "symmetry": "Eu (⊥ c)", "relative_intensity": 100, "raman_active": false, "kinetic_energy": "Si 58%, F 42%", "motion": "stretches Si–F antisymmetrically"}, {"frequency_cm-1": 727, "symmetry": "A2u (∥ c)", "relative_intensity": 51, "raman_active": false, "kinetic_energy": "Si 63%, F 36%", "motion": "stretches Si–F antisymmetrically"}]}, "structure": {"cell": {"a": 6.968, "c": 6.643}, "sites": [["Sr", "3a", 0, 0, 0], ["Si", "3b", 0, 0, 0.5], ["F", "18h", 0.1129, 0.8871, 0.651]], "relaxed_in": "r²SCAN", "starting_structure": "a calculated one, made by putting other elements into a structure from the Materials Project or the Crystallography Open Database and relaxing it with the learned potential PET-OMat"}, "ground_state": {"method": "r²SCAN", "program": "dft", "energy_above_hull_meV_per_atom": 0, "magnetic_order": "none"}, "notes_on_the_results": {"notes": ["The Born charges, as means over directions and each element's atoms, are 2.54 for Sr, 3.53 for Si and −1.01 for F. A line's dipole needn't follow from the mean Born charges, since their principal values run from −1.41 to −0.69 for F.", "The lowest vibration at Γ, at 15i cm⁻¹, is too near zero to tell whether the crystal would distort.", "The remaining notes are on the crystal's structure and ground state.", "Learned potentials relaxed some other structures of this formula and put them higher, and DFT didn't calculate them, so one may still be lower."]}, "run_times": {"this_property": ["r²SCAN DFPT Γ-point phonons, permittivity and Born charges with their ground state (8 atoms, 5×5×5 k-mesh, further k-points of its own for the field's response): 11 s on 16 vCPUs (AMD EPYC)."]}}